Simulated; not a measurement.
{"formula": "CaBi2TcO6", "space_group": "P2_1/c", "property": "effective masses", "method": {"name": "r²SCAN without spin–orbit coupling or phonons, as the bare bands' conductivity masses, averaged over each edge's carriers at 300 K", "program": "The DFT code and BoltzTraP2 26.3.1"}, "notes": ["A carrier's mass is the harmonic mean over directions.", "The distance to the next band is the least at one k-point, among the states within 0.1 eV of the edge.", "Spin–orbit coupling on its heavy atoms can change the masses markedly.", "The moments are held in their order, which a real crystal may have lost at 300 K. Another order, even of nearly the same energy, can halve or double a heavy mass.", "Coordinates of k are in the reciprocal axes of the conventional cell.", "The remaining notes are on the crystal's structure and ground state.", "With spin–orbit coupling a gap in r²SCAN is usually too narrow, so it needn't be nearer the real one than the gap without.", "r²SCAN can choose the wrong magnetic order, or give one to a crystal that really has none."], "caution": "Some of these results are doubtful; see the notes after them.", "values": {"electron_mass_mₑ": 3.0, "electron_masses_by_direction_mₑ": {"at 7° from a": 1.4, "at 7° from the normal to the ab plane": 6.0, "along b": 8.0}, "electron_density_of_states_mass_mₑ": 4.2, "effective_density_of_conduction_states_at_300_K_per_cm3": 2.1e+20, "conduction_bottom_at": "zone-boundary point k = (0.5, 0.5, −0.5)", "distance_to_the_next_conduction_band_of_its_spin_eV": 0.21, "hole_mass_mₑ": 2.2, "hole_masses_by_direction_mₑ": {"along b": 1.2, "at 20° from [101]": 3.5, "at 16° from [10−1]": 3.9}, "hole_density_of_states_mass_mₑ": 2.3, "effective_density_of_valence_states_at_300_K_per_cm3": 9e+19, "valence_top_at": "zone-boundary point k = (0, 0.5, 0)", "distance_to_the_next_valence_band_of_its_spin_eV": 0.06}, "structure": {"cell": {"a": 5.561, "b": 6.068, "c": 9.755, "beta": 123.87}, "sites": [["Ca", "2a", 0, 0, 0], ["Bi", "4e", 0.2299, 0.0412, 0.7418], ["Tc", "2d", 0.5, 0, 0.5], ["O", "4e", 0.1403, 0.1616, 0.4538], ["O", "4e", 0.2766, 0.7113, 0.4298], ["O", "4e", 0.4023, 0.0544, 0.2689]], "relaxed_in": "r²SCAN", "starting_structure": "a calculated one from the Alexandria database"}, "ground_state": {"method": "r²SCAN", "program": "dft", "energy_above_hull_meV_per_atom": 49, "magnetic_order": "antiferromagnetic"}, "notes_on_the_results": {"notes": ["HSE06 puts the conduction bottom at zone-boundary point k = (0.5, 0, 0), so the electrons' masses may differ from these.", "The remaining notes are on the crystal's structure and ground state.", "Without a U, the gap in r²SCAN of a compound with moments on an open d shell can be several times too narrow."], "on_the_method": {"known_error": "We have no test on magnets or on bands as narrow as its electrons', whose masses depend strongly on the functional, and whose real carriers often hop as small polarons."}}, "run_times": {"this_property": ["r²SCAN single point with band energies, 5 runs (20 atoms, 140 k-points, spin-polarised): from 41 s (bands at 101 k-points) to 1.7 min (bands at 289 k-points) on 16 vCPUs (Intel Xeon), summing to 7.1 min.", "BoltzTraP2, band interpolation and Boltzmann transport (20 atoms, 12 bands, 614 irreducible k-points): 10 s on 4 vCPUs (AMD EPYC).", "Together these used 1.9 vCPU-hours."]}}